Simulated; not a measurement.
{"material": "amorphous P₀.₇Ta₀.₃O₂.₅ on GaN", "family": "amorphous insulators on GaN and silicon carbide", "design": {"channel": "GaN", "host": "P", "guest": "Ta", "share": 0.3, "nitrogen": 0}, "what": "one cell of amorphous P₀.₇Ta₀.₃O₂.₅", "formula": "Ta9O75P21", "method": "Quenched from the melt with the learned potential PET-MAD, which also gave the vibrations, and relaxed with its cell in r²SCAN (our DFT code). The gap with vibrations is from one snapshot, so its difference from the gap at rest is noisy. A gap is at Γ. It passes over one filled level for every 20 anions, and up to as many empty ones that are spread over fewer than ten atoms. The optical permittivity is from r²SCAN in VASP.", "check_against_measurements": {"summary": "Barriers for holes were compared with 18 photoemission values from three groups, mostly of simple oxides on GaN. A change of insulator within one group's values was 0.63 eV off, against 1.03 eV for predicting no change, but among the metal oxides alone it was hardly better than predicting no change. Barriers for electrons failed the same check (1.6 eV off, no better than no change), and oxynitrides, the interface's own dipole and the other properties are unchecked.", "properties": {"barrier for holes": {"bar": "missed, with an error in a change of 0.63 eV, where 0.5 was allowed and predicting no change gives 1.03", "least_change_taken_as_resolved": "0.65 eV"}}, "failed": {"barrier for electrons": "an error in a change of 1.63 eV, against a bar of 0.50 and 1.60 for predicting no change"}}, "known_limit": "Against 12 measured cases on GaN and SiC, ten of this method's conduction edges were within about 0.8 eV, as often high as low. MgO's was about 3 eV too low, and that of an oxide of Al and Ti 1.5 eV too high. So a change in the barrier for electrons between insulators was no better than predicting none.", "caveats": ["By our own rule, a cell is partly crystallised if its cations' strongest Bragg peak is over half a perfect crystal's. Glassy ones have 0.15 to 0.4 of it, and some lie between.", "The hybrid's gaps of these glasses can miss those of real films by about 2 eV either way. Silica's is 9.9 eV against a measured 8.9 (Afanas'ev and Stesmans, 2000), and MgO's barriers on GaN are 2.3 eV for holes and 0.1 for electrons, against a measured 1.2 and 2.8 (Supardan and colleagues, 2019)."], "quench_ps": 13.8, "partly_crystallised": false, "density_g_cm3": 3.3, "optical_permittivity_zz": 2.446, "gap_ev": {"r2scan": 3.726, "hse06": 4.856, "dielectric_dependent_pbe0": 7.162, "dielectric_dependent_pbe0_with_vibrations": 7.03}, "cations": {"P": {"anions_around": 4.0, "median_bond_angstrom": 1.552}, "Ta": {"anions_around": 6.333, "median_bond_angstrom": 2.007}}, "largest_force_left_ev_angstrom": 0.043, "structure_from_learned_potential": {"lattice_angstrom": [[12.265, 0.0, 0.0], [0.0, 12.265, 0.0], [0.0, 0.0, 12.265]], "sites_fractional": [["O", 0.1457, 0.0331, 0.234], ["P", 0.838, 0.094, 0.8336], ["P", 0.2484, 0.7856, 0.6434], ["O", 0.7419, 0.8243, 0.4611], ["P", 0.7568, 0.8514, 0.5898], ["O", 0.6056, 0.1347, 0.0175], ["O", 0.5676, 0.8786, 0.3645], ["P", 0.342, 0.1515, 0.1456], ["O", 0.147, 0.8317, 0.5842], ["O", 0.7143, 0.2904, 0.9404], ["P", 0.6839, 0.1476, 0.4306], ["O", 0.6733, 0.4799, 0.2857], ["O", 0.1919, 0.4913, 0.0836], ["P", 0.9082, 0.3172, 0.4747], ["O", 0.7477, 0.1189, 0.5303], ["O", 0.2492, 0.3961, 0.8501], ["O", 0.8598, 0.9229, 0.5927], ["O", 0.3214, 0.0361, 0.0883], ["O", 0.217, 0.8171, 0.7712], ["P", 0.8273, 0.3167, 0.8861], ["O", 0.0568, 0.0019, 0.5182], ["O", 0.1894, 0.0335, 0.6874], ["P", 0.2647, 0.7904, 0.8823], ["O", 0.3712, 0.1207, 0.266], ["O", 0.758, 0.0819, 0.1339], ["O", 0.8959, 0.9379, 0.1024], ["O", 0.9952, 0.3974, 0.5099], ["O", 0.3701, 0.5736, 0.9607], ["O", 0.3604, 0.9973, 0.4452], ["O", 0.4187, 0.2224, 0.0893], ["O", 0.9994, 0.8989, 0.2744], ["Ta", 0.8989, 0.4583, 0.6437], ["O", 0.0733, 0.6467, 0.1642], ["Ta", 0.855, 0.0029, 0.2577], ["O", 0.6587, 0.8907, 0.6428], ["O", 0.1821, 0.9013, 0.3818], ["O", 0.8891, 0.3887, 0.9703], ["O", 0.0424, 0.0508, 0.0173], ["Ta", 0.3156, 0.8799, 0.1149], ["O", 0.5345, 0.6069, 0.1979], ["P", 0.1202, 0.9156, 0.2765], ["O", 0.7118, 0.1094, 0.8468], ["O", 0.5564, 0.6734, 0.9607], ["O", 0.2219, 0.2024, 0.1466], ["O", 0.9824, 0.4682, 0.1377], ["O", 0.1576, 0.5738, 0.7869], ["Ta", 0.9258, 0.0611, 0.5492], ["P", 0.6437, 0.1284, 0.1434], ["O", 0.4021, 0.9029, 0.2353], ["O", 0.8562, 0.3554, 0.3654], ["Ta", 0.4626, 0.0084, 0.3383], ["P", 0.273, 0.3495, 0.7313], ["O", 0.0344, 0.5631, 0.6209], ["O", 0.5391, 0.2254, 0.8421], ["Ta", 0.7218, 0.3401, 0.2861], ["O", 0.0151, 0.2775, 0.0818], ["O", 0.8883, 0.2025, 0.8887], ["P", 0.1581, 0.1482, 0.647], ["O", 0.8714, 0.0028, 0.911], ["O", 0.7478, 0.6165, 0.1523], ["Ta", 0.0778, 0.1378, 0.1386], ["O", 0.9568, 0.1259, 0.2262], ["O", 0.328, 0.8802, 0.6101], ["O", 0.1826, 0.846, 0.1868], ["O", 0.8086, 0.7398, 0.6293], ["Ta", 0.2201, 0.5341, 0.9296], ["P", 0.6297, 0.1923, 0.9078], ["O", 0.3902, 0.7504, 0.0676], ["O", 0.8049, 0.5609, 0.7204], ["P", 0.9289, 0.3654, 0.093], ["O", 0.8329, 0.5574, 0.5336], ["O", 0.0142, 0.8575, 0.9465], ["P", 0.6502, 0.6071, 0.2216], ["P", 0.96, 0.9481, 0.9986], ["O", 0.6387, 0.2492, 0.1825], ["P", 0.1057, 0.502, 0.7007], ["P", 0.7561, 0.6208, 0.6161], ["P", 0.0774, 0.553, 0.0933], ["O", 0.0199, 0.4213, 0.7496], ["O", 0.826, 0.3324, 0.5715], ["O", 0.2157, 0.1435, 0.5344], ["O", 0.8679, 0.0842, 0.719], ["P", 0.44, 0.6819, 0.9683], ["O", 0.8296, 0.3367, 0.157], ["O", 0.2059, 0.6973, 0.9395], ["Ta", 0.2201, 0.9706, 0.5297], ["O", 0.6583, 0.274, 0.4144], ["O", 0.2027, 0.2385, 0.7289], ["O", 0.9407, 0.1995, 0.4589], ["O", 0.6399, 0.6215, 0.5948], ["P", 0.6759, 0.8199, 0.3533], ["O", 0.7488, 0.1277, 0.3235], ["O", 0.264, 0.8896, 0.9564], ["O", 0.3866, 0.7526, 0.8669], ["O", 0.0576, 0.5535, 0.9682], ["O", 0.5648, 0.0551, 0.2005], ["O", 0.2003, 0.4289, 0.6534], ["O", 0.283, 0.6726, 0.6335], ["O", 0.0356, 0.1675, 0.6429], ["O", 0.7475, 0.8827, 0.2702], ["O", 0.8202, 0.3633, 0.7769], ["O", 0.8832, 0.0057, 0.4037], ["O", 0.5709, 0.0937, 0.424], ["O", 0.6683, 0.6975, 0.327], ["O", 0.3839, 0.3385, 0.6948]]}, "structure_after_r2scan": {"lattice_angstrom": [[11.99, 0.632, 0.385], [0.632, 11.975, -0.45], [0.385, -0.45, 12.258]], "sites_fractional": [["O", 0.1782, 0.9886, 0.1838], ["P", 0.8389, 0.0998, 0.8362], ["P", 0.2664, 0.7728, 0.6402], ["O", 0.7613, 0.8019, 0.4411], ["P", 0.7387, 0.8625, 0.5655], ["O", 0.6235, 0.1336, 0.0256], ["O", 0.5873, 0.8716, 0.3494], ["P", 0.354, 0.1528, 0.1576], ["O", 0.1637, 0.8169, 0.5792], ["O", 0.7043, 0.3059, 0.9628], ["P", 0.678, 0.1602, 0.4409], ["O", 0.6662, 0.4842, 0.291], ["O", 0.1845, 0.5074, 0.0878], ["P", 0.9016, 0.3163, 0.4908], ["O", 0.7394, 0.1333, 0.5398], ["O", 0.2376, 0.4022, 0.8477], ["O", 0.8447, 0.9199, 0.5801], ["O", 0.3626, 0.0374, 0.0853], ["O", 0.2292, 0.8244, 0.7695], ["P", 0.8137, 0.3353, 0.8995], ["O", 0.0561, 0.9863, 0.5288], ["O", 0.1875, 0.0343, 0.6848], ["P", 0.2709, 0.7935, 0.8792], ["O", 0.3725, 0.1217, 0.2777], ["O", 0.7765, 0.0796, 0.1412], ["O", 0.9306, 0.9277, 0.0916], ["O", 0.9857, 0.3944, 0.5273], ["O", 0.3648, 0.5637, 0.9542], ["O", 0.3712, 0.9902, 0.4503], ["O", 0.4215, 0.2366, 0.1167], ["O", 0.0219, 0.8896, 0.2642], ["Ta", 0.8738, 0.4734, 0.6614], ["O", 0.0362, 0.6543, 0.1988], ["Ta", 0.8737, 0.9975, 0.2549], ["O", 0.6291, 0.9263, 0.5847], ["O", 0.1962, 0.9111, 0.3703], ["O", 0.8827, 0.3939, 0.9854], ["O", 0.0582, 0.0437, 0.9951], ["Ta", 0.3342, 0.8814, 0.1138], ["O", 0.539, 0.6264, 0.1976], ["P", 0.1458, 0.8917, 0.2616], ["O", 0.7086, 0.1303, 0.8404], ["O", 0.5653, 0.6175, 0.9221], ["O", 0.2222, 0.1945, 0.1607], ["O", 0.9817, 0.4647, 0.1468], ["O", 0.1318, 0.5886, 0.7993], ["Ta", 0.9178, 0.0564, 0.5529], ["P", 0.6541, 0.128, 0.1505], ["O", 0.4183, 0.9016, 0.2318], ["O", 0.8484, 0.3549, 0.3857], ["Ta", 0.4739, 0.0075, 0.34], ["P", 0.2597, 0.3485, 0.7255], ["O", 0.0054, 0.5766, 0.6403], ["O", 0.5199, 0.249, 0.8841], ["Ta", 0.7184, 0.3382, 0.3033], ["O", 0.0208, 0.2669, 0.0721], ["O", 0.8851, 0.2164, 0.8717], ["P", 0.1436, 0.1506, 0.6473], ["O", 0.8651, 0.0262, 0.9296], ["O", 0.7456, 0.552, 0.1189], ["Ta", 0.0923, 0.126, 0.1248], ["O", 0.9818, 0.116, 0.2286], ["O", 0.3437, 0.8617, 0.6005], ["O", 0.2223, 0.7975, 0.1906], ["O", 0.7629, 0.7571, 0.6339], ["Ta", 0.2067, 0.5473, 0.9347], ["P", 0.6232, 0.2094, 0.9279], ["O", 0.4174, 0.7467, 0.0477], ["O", 0.7493, 0.5815, 0.7214], ["P", 0.9284, 0.3637, 0.1003], ["O", 0.8169, 0.5626, 0.5397], ["O", 0.0159, 0.8597, 0.8956], ["P", 0.6574, 0.5898, 0.2056], ["P", 0.9738, 0.9488, 0.9783], ["O", 0.6375, 0.2526, 0.1967], ["P", 0.0805, 0.5146, 0.7158], ["P", 0.7192, 0.6361, 0.6112], ["P", 0.0589, 0.5649, 0.1124], ["O", 0.9965, 0.4385, 0.7658], ["O", 0.8131, 0.3402, 0.5918], ["O", 0.2005, 0.1372, 0.5304], ["O", 0.8798, 0.0561, 0.7254], ["P", 0.4482, 0.6561, 0.9466], ["O", 0.8363, 0.3293, 0.1732], ["O", 0.2032, 0.7127, 0.9393], ["Ta", 0.2275, 0.9586, 0.5293], ["O", 0.6406, 0.2899, 0.4326], ["O", 0.1882, 0.2431, 0.7278], ["O", 0.9412, 0.1929, 0.4678], ["O", 0.6068, 0.6412, 0.5739], ["P", 0.7034, 0.8096, 0.3319], ["O", 0.7576, 0.1419, 0.3326], ["O", 0.2746, 0.896, 0.9585], ["O", 0.3931, 0.731, 0.8527], ["O", 0.0396, 0.5797, 0.9902], ["O", 0.5796, 0.0524, 0.2032], ["O", 0.182, 0.4328, 0.6572], ["O", 0.304, 0.6539, 0.6386], ["O", 0.0175, 0.1756, 0.6546], ["O", 0.7754, 0.877, 0.2572], ["O", 0.7952, 0.3971, 0.8029], ["O", 0.8893, 0.0006, 0.4019], ["O", 0.5728, 0.1003, 0.4253], ["O", 0.7109, 0.6871, 0.287], ["O", 0.3737, 0.3241, 0.6796]]}, "run_times": ["r²SCAN and HSE06 on the channel's crystal in our DFT code (4 atoms): 11 s on 16 vCPUs (Intel Xeon).", "melt, quench and vibrations of the glass with PET-MAD, 6 runs (105 atoms): 1,469 to 3,062 s each on 4 vCPUs (AMD EPYC, Intel Xeon).", "r²SCAN relaxation of the glass in our DFT code, 6 runs (105 atoms): 200 to 850 s each on 16 vCPUs (AMD EPYC, Intel Xeon).", "levels of the glass in our DFT code, once with HSE06 and twice with dielectric-dependent PBE0, 6 runs (105 atoms): 244 to 574 s each on 16 vCPUs (AMD EPYC, Intel Xeon).", "melt and quench of the insulator on the channel with PET-MAD, 10 runs (282 atoms): 712 to 2,205 s each on 16 vCPUs (AMD EPYC, Intel Xeon).", "r²SCAN relaxation of the stack in our DFT code, 10 runs (372 atoms): 565 to 1,370 s each on 16 vCPUs (AMD EPYC, Intel Xeon)."]}